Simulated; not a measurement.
{"formula": "C5H5ClCuN3O2", "space_group": "P2_1/c", "property": "refractive index and optical absorption", "method": {"name": "r²SCAN+rVV10 by independent particles, moved to HSE06's gap, without excitons, local fields, phonons or spin–orbit coupling", "program": "dft", "known_error": "In our tests on 54 crystals with direct gaps over 1.2 eV, it missed the refractive index measured below the gap by 3% on average, while Abbe numbers were about a quarter too high, and absorption near the edge was often only half the measured."}, "notes": ["The onsets share the error of HSE06's gap. In our tests on 80 compounds of Cu or Ag, HSE06 missed the measured gap by 0.35 eV on average, and was usually too narrow.", "Coordinates of k are in the reciprocal axes of the conventional cell.", "The remaining notes are on the crystal's structure and ground state.", "r²SCAN+rVV10 puts Cu's and Ag's filled d levels too high, so such a compound's gap is typically 0.6 to 1.1 eV too narrow, and can close."], "caution": "Some of these results are doubtful; see the notes after them.", "values": {"refractive_index_at_long_wavelengths": 1.95, "electronic_permittivity": 3.81, "refractive_index_at_589_nm": 2.11, "refractive_index_at_589_nm_by_polarisation": {"at 26° from a": 1.73, "at 24° from c": 2.19, "along b": 2.36}, "birefringence_at_long_wavelengths": 0.466, "birefringence_at_589_nm": 0.627, "abbe_number": null, "onset_of_direct_absorption_at_1_per_μm_eV": 1.99, "onset_above_band_gap_eV": 0.12, "onset_of_direct_absorption_at_10_per_μm_eV": 3.72, "direct_absorption_at_589_nm_per_μm": 2.5, "efficiency_of_an_ideal_solar_cell_0.5_μm_thick_by_direct_absorption_percent": 20.4}, "structure": {"cell": {"a": 3.619, "b": 15.3, "c": 13.074, "beta": 92.43}, "sites": [["Cu", "4e", 0.1516, 0.0206, 0.4139], ["C", "4e", 0.0822, 0.2369, 0.2114], ["C", "4e", 0.093, 0.698, 0.0918], ["C", "4e", 0.0734, 0.6992, 0.7316], ["C", "4e", 0.1447, 0.1531, 0.2544], ["C", "4e", 0.1648, 0.7193, 0.6312], ["O", "4e", 0.4079, 0.6749, 0.4806], ["O", "4e", 0.4196, 0.584, 0.6084], ["N", "4e", 0.0602, 0.1352, 0.3532], ["N", "4e", 0.2897, 0.0891, 0.2001], ["N", "4e", 0.3392, 0.6553, 0.5701], ["H", "4e", 0.1621, 0.2493, 0.134], ["H", "4e", 0.1623, 0.6813, 0.0144], ["H", "4e", 0.1254, 0.6348, 0.7627], ["H", "4e", 0.3366, 0.0296, 0.2317], ["H", "4e", 0.3683, 0.1002, 0.1277], ["Cl", "4e", 0.3559, 0.0711, 0.5961]], "relaxed_in": "r²SCAN+rVV10", "starting_structure": "a measured one from the Crystallography Open Database"}, "ground_state": {"method": "r²SCAN+rVV10", "program": "dft", "energy_above_hull_meV_per_atom": 350, "magnetic_order": "none"}, "notes_on_the_results": {"notes": ["Every transition is moved up by 1.21 eV, which makes the least direct gap 1.95 eV, as in HSE06. The band gap in HSE06 is 1.87 eV, and without phonons nothing is absorbed between the two.", "The transition across r²SCAN+rVV10's least direct gap, at a point near k = (0.11, 0, 0.43), is forbidden or nearly so: its Kane energy 2|p|²/m is under 0.01 eV. The first transition at that point whose mean Kane energy is 1 eV or more lies 2.01 eV higher.", "Some polarisation reaches 1 per μm at 1.98 eV, and at 2.23 eV all of them do, a spread of 0.25 eV. The first polarisation lies along b and the last at 19° from a, 90° apart.", "Up to 9 eV, the mean ε₂, smoothed by 0.1 eV, has 8 peaks, of which the lowest in energy and the most prominent are 0.56 at 2.3 eV, 8.9 at 4.0 eV, 3.2 at 5.3 eV and 2.7 at 8.2 eV.", "Light of 589 nm lies above the direct gap, so the index there is the real part of a complex one, which we haven't tested and which can change fast with the wavelength. The mean index rises by 0.0029 from 656 to 486 nm, for an Abbe number of 387.3, which doesn't count, since the crystal absorbs at or near those wavelengths.", "Sunlight (AM1.5G) offers 17.8 mA/cm² above the band gap of 1.87 eV, of which a film 500 nm thick on a mirror, with no reflection at its front, absorbs 14.2 by direct transitions. With only the radiative loss of a perfect absorber with that gap, a film's efficiency would be 20.4%. That is as uncertain as the absorption near the edge.", "The shift exceeds the gap that it corrects, so the strength of the absorption near the edge is uncertain. Local fields would lower the index and the absorption most for light polarised perpendicular to its chains."]}, "run_times": {"this_property": ["HSE06 single point with band energies (68 atoms, 12 k-points, bands at 6 k-points): 49 s on 32 vCPUs (AMD EPYC).", "r²SCAN+rVV10 single point with independent-particle optics (68 atoms, 56 k-points, 28-point k-mesh for the optics, 326 bands, k·p interpolation between the k-points): 68 s on 16 vCPUs (AMD EPYC).", "r²SCAN+rVV10 single point with independent-particle optics (68 atoms, 56 k-points, 1 k-point for the optics, 82 empty bands): 63 s on 16 vCPUs (AMD EPYC).", "Together these used 61 vCPU-minutes."]}}